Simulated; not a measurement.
{"formula": "PtPS4", "space_group": "P-1", "property": "surface energy and work function", "of": {"face": "(1 0 1)", "termination": "S, with S at 0.37 Å and 2 S at 0.90 Å beneath it as cut"}, "method": {"name": "r²SCAN+rVV10 on a slab", "program": "dft", "known_error": "In our r²SCAN tests, work functions were 0.2 eV too low on average and up to 0.7 (37 faces of 16 crystals), and five elements' mean surface energies within 21% of measurement; compounds' are untested."}, "notes": ["The surface stress is rough: in our test on one face of a metal, it went from 0.8 to 1.9 N/m with the mesh and the thickness.", "Layers, chains or molecules can stay where the learned potential left them, with forces under the limit, so the outer atoms' moves are unsure.", "The cut breaks no bond between nearest neighbours.", "The slab is bare and stoichiometric. A learned potential (PET-OMat) chose its cut and starting positions, from which r²SCAN+rVV10 relaxed it. A reconstruction may have been missed, and no other thickness was tried.", "The values leave out spin–orbit coupling."], "caution": "The crystal's structure or ground state is in some doubt; see the notes after the results.", "values": {"surface_energy_J_per_m2": 0.14, "work_function_eV": 6.09, "tensile_surface_stress_averaged_over_directions_N_per_m": 0.0, "outer_atoms_move_out_from_slab_middle_A": {"S": 0.03}}, "structure": {"cell": {"a": 5.959, "b": 6.411, "c": 7.67, "alpha": 85.45, "beta": 95.14, "gamma": 82.87}, "sites": [["Pt", "1a", 0, 0, 0], ["Pt", "1h", 0.5, 0.5, 0.5], ["P", "2i", 0.324, 0.787, 0.7727], ["S", "2i", 0.1061, 0.064, 0.7223], ["S", "2i", 0.1904, 0.5434, 0.6551], ["S", "2i", 0.3268, 0.755, 1.0397], ["S", "2i", 0.378, 0.2335, 0.339]], "relaxed_in": "r²SCAN+rVV10", "starting_structure": "a calculated one from the Alexandria database", "slab": {"atoms": 36, "thickness_A": 13.3, "surface_cell": {"a": 6.41, "b": 10.13, "gamma": 90.7}}}, "ground_state": {"method": "r²SCAN+rVV10", "program": "dft", "energy_above_hull_meV_per_atom": 126, "magnetic_order": "none"}, "notes_on_the_results": {"notes": ["The remaining notes are on the crystal's structure and ground state.", "The crystal's relaxation moved far from the starting structure."]}, "run_times": {"this_property": ["The learned potential PET-OMat, first guess at the structure, which DFT may not use (12 atoms): 14 s on 4 vCPUs (AMD EPYC).", "The learned potential PET-OMat, screening and relaxations of candidate slabs, 3 runs (at most 112 atoms): from 26 s (1 face) to 6.5 min (13 faces) on 16 vCPUs, summing to 7.7 min.", "r²SCAN+rVV10 relaxation in a fixed cell, 3 runs (36 atoms, cell with vacuum): from 65 s (25 k-points, 6 steps) to 4.2 min (28 k-points, 7 steps) on 16 vCPUs (Intel Xeon), summing to 6.6 min.", "r²SCAN+rVV10 single point, 6 runs: from 32 s (12 atoms, 810 k-points) to 1.9 min (36 atoms, 56 k-points, cell with vacuum) on 16 vCPUs (Intel Xeon), summing to 7.3 min.", "Together these used 5.8 vCPU-hours.", "These runs were for 3 cuts of its faces together."]}}